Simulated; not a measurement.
{"series": "Pt through openings in monolayer 1T-ZrS₂", "what_changes": "the opening", "about": "These values are gathered from the members' own records, and the series may have further members that aren't given here. A pair of members is compared in the methods that have both. The methods disagree on it if two put it in opposite orders, each by more than any stated margin, and it's otherwise too close to tell if one is within that margin. Signs are counted likewise. A percentage is null where the mean size is within the margin. Agreement between methods doesn't show that they're right.", "quantities": [{"quantity": "the barrier for one neutral atom to pass through, from where it lands on the upper face (0 where it falls into the opening; a low one can hide a deep trap, as it leaves out the energy to get away), in eV", "methods_and_checks": ["Plane-wave PAW DFT in our DFT code, on a neutral, free-standing sheet. r²SCAN+rVV10 (in TaS₂ and NbS₂, rev-vdW-DF2) relaxed the minima and paths, which the learned potential PET-MAD-S 1.6 proposed, and the other functionals are single points at its structures. The barriers are unchecked, as we found no measured one for a metal's passage through a known opening. Against related measurements, mostly on supported sheets or bulk crystals, r²SCAN+rVV10 missed two of our marks. Taking a top under the free atom's energy plus 0.3 eV as passable, it gave 4 of 5 reported outcomes (3 of them inferred with DFT's help), but not the only one that was blocked, Au at bilayer silica. For K on graphene it gave a binding 46% (0.46 eV) stronger, and a height just over 7% lower, than those on graphite, against marks of 25% and 7%. It met our marks on 6 bond lengths in graphene's holes (1.2% off on average; 4 are EXAFS fits of N-doped carbon powders) and on adatoms' sites and magnetism (5 of 6 right, but not Co's site). The search can miss a lower path or minimum. A second one, with other random starts and twice the effort, moved 5 of 58 random cases' barriers by over 0.1 eV: one down by 0.4 eV (53%), and four up by 8 to 14%. Another learned potential led DFT to a barrier over 0.1 eV lower in 2 of 27 (by 4 to 5%), and to such a deeper minimum in 1 of 28 (by 7% of its binding). Cells about twice as large moved 10 barriers by 0.05 eV on average (1.5% of their mean, but 45% of the smallest), and their binding energies by up to 7%, though the cases that depend most on the k-mesh weren't among them. In 4 cases VASP, on the same structures, differed by up to 0.02 eV in the barrier (at most 8%) and up to 0.13 eV in the binding energy (29% of that one)."], "members": [{"member": "no defect", "note": "The finer k-mesh moved r²SCAN+rVV10's barrier from 1.97 to 2.30 eV, so it probably depends on the cell's size too.", "r²SCAN+rVV10": 2.3, "HSE06+rVV10": 2.36, "rev-vdW-DF2": 2.09, "RPBE": 2.14}, {"member": "one S vacancy in the upper face", "r²SCAN+rVV10": 2.57, "HSE06+rVV10": 2.5, "rev-vdW-DF2": 2.43, "RPBE": 2.6}, {"member": "two S vacancies, one in each face and as close as they can be", "note": "In r²SCAN+rVV10 the cell's moment is 0 μB at the upper landing and 2 at the top, so the barrier assumes that the spin changes freely on the way. In r²SCAN+rVV10 the opening holds the atom 2.1 eV more tightly than the perfect sheet does, so getting away costs more than passing. ", "r²SCAN+rVV10": 1.17, "HSE06+rVV10": 1.06, "rev-vdW-DF2": 1.14, "RPBE": 1.27}], "agreement": {"margin": 0.1, "all methods": {"on_each_member's_sign": {"agree": 3, "disagree": 0}, "on_each_pair's_order": {"agree": 3, "disagree": 0}}, "HSE06+rVV10 against r²SCAN+rVV10": {"on_each_member's_sign": {"agree": 3, "disagree": 0}, "on_each_pair's_order": {"agree": 3, "disagree": 0}, "mean_difference": -0.04, "mean_absolute_difference_as_percent_of_the_mean_size": 4.0, "mean_absolute_difference_in_changes_between_members_as_percent_of_their_mean_size": 12.1}, "rev-vdW-DF2 against r²SCAN+rVV10": {"on_each_member's_sign": {"agree": 3, "disagree": 0}, "on_each_pair's_order": {"agree": 3, "disagree": 0}, "mean_difference": -0.127, "mean_absolute_difference_as_percent_of_the_mean_size": 6.3, "mean_absolute_difference_in_changes_between_members_as_percent_of_their_mean_size": 12.9}, "RPBE against r²SCAN+rVV10": {"on_each_member's_sign": {"agree": 3, "disagree": 0}, "on_each_pair's_order": {"agree": 3, "disagree": 0}, "mean_difference": -0.01, "mean_absolute_difference_as_percent_of_the_mean_size": 4.8, "mean_absolute_difference_in_changes_between_members_as_percent_of_their_mean_size": 18.6}}}, {"quantity": "the atom's binding energy in the deepest minimum that was found at the opening with the sheet's atoms in their places, from the free atom (positive where it binds), in eV", "methods_and_checks": ["Plane-wave PAW DFT in our DFT code, on a neutral, free-standing sheet. r²SCAN+rVV10 (in TaS₂ and NbS₂, rev-vdW-DF2) relaxed the minima and paths, which the learned potential PET-MAD-S 1.6 proposed, and the other functionals are single points at its structures. The barriers are unchecked, as we found no measured one for a metal's passage through a known opening. Against related measurements, mostly on supported sheets or bulk crystals, r²SCAN+rVV10 missed two of our marks. Taking a top under the free atom's energy plus 0.3 eV as passable, it gave 4 of 5 reported outcomes (3 of them inferred with DFT's help), but not the only one that was blocked, Au at bilayer silica. For K on graphene it gave a binding 46% (0.46 eV) stronger, and a height just over 7% lower, than those on graphite, against marks of 25% and 7%. It met our marks on 6 bond lengths in graphene's holes (1.2% off on average; 4 are EXAFS fits of N-doped carbon powders) and on adatoms' sites and magnetism (5 of 6 right, but not Co's site). The search can miss a lower path or minimum. A second one, with other random starts and twice the effort, moved 5 of 58 random cases' barriers by over 0.1 eV: one down by 0.4 eV (53%), and four up by 8 to 14%. Another learned potential led DFT to a barrier over 0.1 eV lower in 2 of 27 (by 4 to 5%), and to such a deeper minimum in 1 of 28 (by 7% of its binding). Cells about twice as large moved 10 barriers by 0.05 eV on average (1.5% of their mean, but 45% of the smallest), and their binding energies by up to 7%, though the cases that depend most on the k-mesh weren't among them. In 4 cases VASP, on the same structures, differed by up to 0.02 eV in the barrier (at most 8%) and up to 0.13 eV in the binding energy (29% of that one)."], "members": [{"member": "no defect", "note": "The finer k-mesh moved r²SCAN+rVV10's barrier from 1.97 to 2.30 eV, so it probably depends on the cell's size too.", "r²SCAN+rVV10": 4.98, "HSE06+rVV10": 4.8, "rev-vdW-DF2": 4.96, "RPBE": 3.97}, {"member": "one S vacancy in the upper face", "r²SCAN+rVV10": 6.97, "HSE06+rVV10": 6.68, "rev-vdW-DF2": 6.63, "RPBE": 5.5}, {"member": "two S vacancies, one in each face and as close as they can be", "r²SCAN+rVV10": 7.07, "HSE06+rVV10": 6.69, "rev-vdW-DF2": 6.88, "RPBE": 5.8}], "agreement": {"margin": 0.1, "all methods": {"on_each_member's_sign": {"agree": 3, "disagree": 0}, "on_each_pair's_order": {"agree": 2, "disagree": 0, "too_close_to_tell": 1}}, "HSE06+rVV10 against r²SCAN+rVV10": {"on_each_member's_sign": {"agree": 3, "disagree": 0}, "on_each_pair's_order": {"agree": 2, "disagree": 0, "too_close_to_tell": 1}, "mean_difference": -0.283, "mean_absolute_difference_as_percent_of_the_mean_size": 4.5, "mean_absolute_difference_in_changes_between_members_as_percent_of_their_mean_size": 9.6}, "rev-vdW-DF2 against r²SCAN+rVV10": {"on_each_member's_sign": {"agree": 3, "disagree": 0}, "on_each_pair's_order": {"agree": 2, "disagree": 0, "too_close_to_tell": 1}, "mean_difference": -0.183, "mean_absolute_difference_as_percent_of_the_mean_size": 2.9, "mean_absolute_difference_in_changes_between_members_as_percent_of_their_mean_size": 15.3}, "RPBE against r²SCAN+rVV10": {"on_each_member's_sign": {"agree": 3, "disagree": 0}, "on_each_pair's_order": {"agree": 2, "disagree": 0, "too_close_to_tell": 1}, "mean_difference": -1.25, "mean_absolute_difference_as_percent_of_the_mean_size": 19.7, "mean_absolute_difference_in_changes_between_members_as_percent_of_their_mean_size": 22.0}}}]}